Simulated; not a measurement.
{"formula": "AsTe3", "space_group": "R-3m", "property": "Bader charges", "method": {"name": "r²SCAN+rVV10, with Bader's analysis of the density", "program": "our DFT code", "known_error": "In our tests on over 100 crystals, our DFT code's and VASP's mean charges of an element differed by 0.01 e in the median, and by about 0.3 e at most, in perchlorates, where our DFT code's match a calculation with all the electrons."}, "notes": ["Sites are numbered by element in the order of the structure's list, and are given only where an element's atoms differ by 0.05 e or more.", "A Bader charge is not an oxidation state: in a salt it's usually smaller, and in an alloy it also counts how the atoms share the space.", "Our own script averages the atoms' charges, and gives any maximum of the density on a bond between two like atoms of a non-metal or metalloid to those atoms.", "Electrons between the atoms, as in an electride, count as an atom's unless the density has a maximum there.", "The values leave out spin–orbit coupling."], "structure": {"cell": {"a": 4.234, "c": 21.968}, "sites": [["As", "3a", 0, 0, 0], ["Te", "3b", 0, 0, 0.5], ["Te", "6c", 0, 0, 0.2584]], "relaxed_in": "r²SCAN+rVV10", "starting_structure": "a calculated one from the Alexandria database"}, "values": {"mean_charges_e": {"As": -0.05, "Te": 0.02}, "charges_of_unlike_sites_e": {"Te1": -0.03, "Te2": 0.04}, "mean_basin_volumes_Å3": {"As": 22.8, "Te": 30.3}}, "ground_state": {"method": "r²SCAN+rVV10", "program": "our DFT code", "energy_above_hull_meV_per_atom": 100, "magnetic_order": "none"}, "notes_on_the_results": {"notes": ["The remaining notes are on the crystal's structure and ground state.", "The crystal's relaxation began in space group C2/m with 4 atoms in the primitive cell, and ended within 0.03 Å of the higher symmetry of space group R-3m."]}, "run_times": {"this_property": ["Our DFT code, r²SCAN+rVV10 single point with Bader charges (4 atoms, 2,048 k-points): 17 s on 16 vCPUs (AMD EPYC)."]}}